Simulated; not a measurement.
{"formula": "Ca3NBr3", "space_group": "P2_1/m", "property": "refractive index and optical absorption", "method": {"name": "r²SCAN+rVV10 by independent particles, moved to HSE06's gap, without excitons, local fields, phonons or spin–orbit coupling", "program": "dft", "known_error": "In our tests on 54 crystals with direct gaps over 1.2 eV, it missed the refractive index measured below the gap by 3% on average, while Abbe numbers were about a quarter too high, and absorption near the edge was often only half the measured."}, "notes": ["The onsets share the error of HSE06's gap. In our tests on 150 semiconductors to which it gave 1 to 4 eV, HSE06 missed the measured gap by 0.3 eV on average, and was up to about 1 eV too narrow in ionic ones.", "The remaining notes are on the crystal's structure and ground state.", "The gap in r²SCAN+rVV10 is typically 20 to 30% too narrow, by our tests."], "structure": {"cell": {"a": 8.034, "b": 3.838, "c": 11.034, "beta": 92.66}, "sites": [["Ca", "2e", 0.0847, 0.25, 0.3972], ["Ca", "2e", 0.1247, 0.25, 0.8428], ["Ca", "2e", 0.6795, 0.25, 0.3749], ["N", "2e", 0.1209, 0.25, 0.6218], ["Br", "2e", 0.1334, 0.25, 0.1266], ["Br", "2e", 0.6214, 0.25, 0.6305], ["Br", "2e", 0.6197, 0.25, 0.1206]], "relaxed_in": "r²SCAN+rVV10", "starting_structure": "a calculated one from the Alexandria database"}, "values": {"refractive_index_at_long_wavelengths": 1.97, "electronic_permittivity": 3.86, "refractive_index_at_589_nm": 2.03, "birefringence_at_long_wavelengths": 0.008, "birefringence_at_589_nm": 0.005, "abbe_number": 21, "onset_of_direct_absorption_at_1_per_μm_eV": 3.76, "onset_above_band_gap_eV": 0.03, "onset_of_direct_absorption_at_10_per_μm_eV": 4.05, "direct_absorption_at_589_nm_per_μm": 0, "efficiency_of_an_ideal_solar_cell_0.5_μm_thick_by_direct_absorption_percent": 0.4}, "ground_state": {"method": "r²SCAN+rVV10", "program": "dft", "energy_above_hull_meV_per_atom": 22, "magnetic_order": "none"}, "notes_on_the_results": {"notes": ["Every transition is moved up by 0.76 eV, which makes the least direct gap 3.74 eV, as in HSE06. That is also its band gap.", "The transition across r²SCAN+rVV10's least direct gap, at Γ, is weak: its Kane energy 2|p|²/m is 0.44 eV, as a mean over polarisations. That is summed over the 3 transitions within about 0.03 eV of the lowest. The first transition at that point whose mean Kane energy is 1 eV or more lies 0.93 eV higher.", "Some polarisation reaches 1 per μm at 3.75 eV, and at 3.89 eV all of them do, a spread of 0.14 eV. The first polarisation lies nearly perpendicular to the ab plane and the last at 10° from a, 83° apart.", "Up to 11 eV, the mean ε₂, smoothed by 0.1 eV, has peaks of 2.2 at 5.0 eV and 5.7 at 8.4 eV."]}, "run_times": {"this_property": ["HSE06 single point with band energies (14 atoms, 30 k-points, bands at 7 k-points): 13 s on 16 vCPUs (AMD EPYC 9R45).", "r²SCAN+rVV10 single point with independent-particle optics (14 atoms, 48 k-points, 24-point k-mesh for the optics, 149 bands, k·p interpolation between the k-points): 62 s on 4 vCPUs (AMD EPYC).", "r²SCAN+rVV10 single point with independent-particle optics (14 atoms, 48 k-points, 1 k-point for the optics, 58 empty bands): 33 s on 4 vCPUs (AMD EPYC).", "Together these used 9.8 vCPU-minutes."]}}